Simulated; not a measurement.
{"formula": "SrLa7Cu3ZnO16", "space_group": "P1", "property": "magnetic ordering temperature, exchange couplings and magnons", "method": {"name": "r²SCAN linear response, with a classical Monte Carlo", "program": "The DFT code and UppASD 6.0.2"}, "notes": ["The spins are turned slightly, with all the electrons free to relax, and the energy is mapped on E = −Σ J e·e over pairs of unit vectors, so a positive J favours parallel spins.", "The Curie–Weiss temperature is much rougher than an ordering temperature, and can have the wrong sign where couplings compete.", "A coupling's neighbours are the number of such pairs that an atom of its first site has, on average.", "With the same couplings, quantum spins S would have mean-field and Curie–Weiss temperatures (S + 1)/S times as large as these classical ones.", "An element's sites are numbered as they come in the structure.", "The remaining notes are on the crystal's structure and ground state.", "r²SCAN can choose the wrong magnetic order, or give one to a crystal that really has none."], "caution": "Some of these results are doubtful; see the notes after them.", "structure": {"cell": {"a": 5.413, "b": 7.099, "c": 10.347, "alpha": 72.48, "beta": 89.83, "gamma": 89.75}, "sites": [["Sr", "1a", 0.003, -0.0001, -0.0007], ["La", "1a", 0.0092, 0.9156, 0.6412], ["La", "1a", 0.0117, 0.4245, 0.1359], ["La", "1a", 0.4909, 0.6711, 0.8898], ["La", "1a", 0.4912, 0.1742, 0.3892], ["La", "1a", 0.5165, 0.2427, 0.7559], ["La", "1a", 0.5156, 0.759, 0.2427], ["La", "1a", 0.9968, 0.5013, 0.4985], ["Cu", "1a", 0.0029, 0.9666, 0.3163], ["Cu", "1a", 0.0043, 0.4571, 0.8223], ["Cu", "1a", 0.5052, 0.2099, 0.0688], ["Zn", "1a", 0.5036, 0.7016, 0.5657], ["O", "1a", 0.0448, 0.7229, 0.9078], ["O", "1a", 0.0493, 0.2392, 0.4115], ["O", "1a", 0.248, 0.8295, 0.4364], ["O", "1a", 0.2496, 0.5629, 0.6915], ["O", "1a", 0.2589, 0.084, 0.1948], ["O", "1a", 0.2601, 0.3286, 0.9409], ["O", "1a", 0.463, 0.4908, 0.1602], ["O", "1a", 0.4649, 0.9757, 0.6596], ["O", "1a", 0.5268, 0.9368, 0.9776], ["O", "1a", 0.5355, 0.4487, 0.4791], ["O", "1a", 0.7503, 0.1054, 0.201], ["O", "1a", 0.7501, 0.3485, 0.9479], ["O", "1a", 0.7567, 0.857, 0.4455], ["O", "1a", 0.7576, 0.5912, 0.7002], ["O", "1a", 0.9531, 0.186, 0.7189], ["O", "1a", 0.9548, 0.6776, 0.2339]], "relaxed_in": "r²SCAN", "starting_structure": "a calculated one from the Alexandria database"}, "values": {"neel_temperature_K": 61, "mean_field_temperature_K": 163, "curie_weiss_temperature_K": 32, "model_keeps_the_order": true, "magnon_bandwidth_meV": 396, "mean_spins_with_what_they_induce_μB": {"Cu1": 0.37, "Cu2": 0.37}, "chief_couplings": [{"pair": "Cu1–Cu2", "distance_Å": 5.25, "neighbours": 1, "spins": "opposed", "J_meV": -14.1}, {"pair": "Cu1–Cu2", "distance_Å": 7.54, "neighbours": 2, "spins": "opposed", "J_meV": 0.5}, {"pair": "Cu1–Cu2", "distance_Å": 7.64, "neighbours": 2, "spins": "opposed", "J_meV": -1.6}, {"pair": "Cu1–Cu2", "distance_Å": 8.91, "neighbours": 2, "spins": "parallel", "J_meV": 0.0}, {"pair": "Cu1–Cu2", "distance_Å": 12.03, "neighbours": 2, "spins": "opposed", "J_meV": -2.7}, {"pair": "Cu1–Cu1", "distance_Å": 5.41, "neighbours": 2, "spins": "parallel", "J_meV": 12.2}, {"pair": "Cu2–Cu2", "distance_Å": 5.41, "neighbours": 2, "spins": "parallel", "J_meV": 13.9}, {"pair": "Cu2–Cu2", "distance_Å": 10.83, "neighbours": 2, "spins": "parallel", "J_meV": -2.7}]}, "ground_state": {"method": "r²SCAN", "program": "dft", "energy_above_hull_meV_per_atom": 25, "magnetic_order": "antiferromagnetic"}, "notes_on_the_results": {"notes": ["In this calculation it is an insulator, with a gap of 0.44 eV. That is judged on a k-mesh, between whose points so narrow a gap may close.", "All of one atom's couplings add up to: Cu1 +40.3, Cu2 +43.9 meV. In such a sum each counts as positive where it favours this order. The model fades them out between 7 and 14 Å, and each sum is of the faded ones, though the chief couplings are given whole. In the model, parallel spins lie 17 meV per spin above this order, with the structure held.", "Cooled in UppASD, the model ends in a spiral or canted state, 0.02 meV per spin below this order. That gain is only 0.1% of the cooled state's energy. In that state the Cu1–Cu2 pairs at 7.10 Å that are parallel in this order have a mean cosine of −0.99, and the Cu1–Cu2 pairs at 8.91 Å that are parallel in this order have a mean cosine of −0.99. It differs only in how its layers are stacked, so it counts as the same.", "In one direction its order has next to no stiffness, since its layers or chains are hardly coupled or since couplings cancel, and a lone layer or chain of such spins never quite orders. So the Monte Carlo's figure is only an estimate: the temperature at which the order spreads across the finite sample that was simulated, or across one of its layers. Whether and where the real crystal orders would depend on its anisotropy and on quantum fluctuations, which are left out.", "The magnons are from linear spin-wave theory without anisotropy, and a softer mode lies below the long waves, so no speed is given for them.", "The response is on a k-mesh of 48 points, with a smearing of 0.05 eV.", "On Cu, r²SCAN's magnons are probably too high, as Sr₂CuO₂Cl₂'s are by nearly half.", "The remaining notes are on the crystal's structure and ground state.", "Against the structure on which the magnetic orders were first compared, the lowest one's relaxation shifts atoms by up to 0.06 Å.", "Without a U, the gap in r²SCAN of a compound with moments on an open d shell can be several times too narrow."]}, "run_times": {"this_property": ["r²SCAN single point (56 atoms, 24 k-points, spin-polarised, light settings): 52 s on 16 vCPUs (AMD EPYC).", "r²SCAN single point with exchange couplings (56 atoms, 48 k-points, spin-polarised): 9.3 min on 60 vCPUs (Intel Xeon).", "UppASD, classical Heisenberg Monte Carlo temperature scan with the model's ground state and spin waves (4 spins and 108 couplings per cell, supercells of some thousands of spins): 2.3 min on 2 vCPUs (AMD EPYC).", "Together these used 9.6 vCPU-hours."]}}